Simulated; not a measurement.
{"material": "amorphous SiO₂/largely crystalline HfO₂ with an oxide layer of Zr, at 3.6×10¹⁴ cations/cm²", "family": "thinner and thicker dipole layers between amorphous silica and largely crystalline hafnia", "design": {"dopant": "Zr", "codopant": null, "share": 50, "cations": 4}, "added_cations_1e14_per_cm2": {"Zr": 3.63}, "method": "Learned potentials made this structure. NEP89 quenched the two films, and PET-MAD relaxed them, and then, with every mass set to 25 u, melted the middle of the stack at 5000 K, held it at 3200 K for 4.5 ps, cooled it to 1400 K in 9 ps and then to 100 K, and relaxed it. r²SCAN at 500 eV (PAW, Γ point, dipole correction) then relaxed it for up to 12 steps, towards 0.12 eV/Å. Atoms tagged 0 stayed where the potentials put them, and those tagged 2 moved as one body. The undoped stacks' and crystalline oxides' values were calculated beforehand in the DFT code, with the same PAW files. A threshold shift is the vacuum step of a blank, which is the same stack with a layer of HfO₂, less this stack's. The blank's layer has as many cations as this one. What HSE06 adds to the blank is taken from a blank with eight. No cell was tested for whether bonds still join the silica to the hafnia.", "check_against_measurements": "At this dose the method failed its check. With La, Al and Y, mean shifts from the blank were 0.165 V off, where predicting no shift gives 0.166, though the three came out in the measured order. From the stack with no layer, which wasn't the check's zero, they were 0.05 V off. The measured values were interpolated or scaled from other doses, and the other elements and quantities are unchecked at this one. No measured shift was compared for Zr.", "limits": "There is no silicon channel, gate metal or fixed charge, and the layer was put at the interface by hand. The potentials have no explicit long-range electrostatics. PET-MAD's energies favour large dipoles more than r²SCAN's do, so it probably exaggerates differences between layers. The slab's free faces can set its gap. The melt's height is fixed by an assumed volume for each oxide, which the added thickness mostly repeats.", "note": "This is one small glass. Its step scatters from glass to glass by 0.6 to 1.2 V, depending on the layer, so only the mean of many is a prediction. A state's shares are as the DFT code divides it among the atoms, and another division would give other shares.", "zero_of_the_shifts": "The blank only adds HfO₂ to HfO₂, which should shift nothing, yet its vacuum step lies 0.21 ± 0.05 V from that of the stack with no layer, for an unknown cause. So the zero of these shifts is unsure by about that much, and those from the blank were mostly more negative than the measured ones. This layer's mean shift is negative from the blank and positive from the stack with no layer, so the calculation doesn't show which way it moves a threshold.", "threshold_shift_of_all_cells_V": {"mean": -0.005, "standard_error": 0.066, "cells": 126, "mean_from_the_stack_with_no_layer": 0.207}, "r2SCAN": {"vacuum_step_hafnia_less_silica_eV": -1.82, "slab_gap_eV": 4.171, "highest_filled_state_shares": {"O": 0.95, "Si": 0.01, "Hf": 0.03, "Zr": 0.01}, "lowest_empty_state_shares": {"O": 0.4, "Si": 0.0, "Hf": 0.59, "Zr": 0.01}, "threshold_shift_V": 0.148, "largest_force_left_eV_per_angstrom": 0.505, "dopants": {"Zr": {"effective_coordination_number": 5.24, "oxygen_bond_angstrom": 2.069, "share_of_its_oxygens_on_Si": 0.43, "share_of_its_oxygens_on_Hf": 0.61}}, "Si_O_Si_bridges": 40, "oxygens_on_one_Si": 16, "O_O_bonds": 0}, "structure_from_the_learned_potentials": {"cell_angstrom": [10.5, 10.5, 27.0], "elements": "O Si O O O O O O O O O O O Si Si Si O O Si Si O O O O Si Si O Si Si O Si O Si O O O O Si O Si Si O O O Si O O O O O Si O O O O O O O Si O Si O Si O O Si Si Si Si O O O Hf O O Hf Hf O O O O O O O O O O O O Hf O O O Hf O Hf O O O O O O Hf O Hf O O Hf Hf Hf O O Hf O O O Hf Hf O O O O Hf O Hf Hf O Hf O Hf O Hf O O Hf Hf O O O Hf O O O Hf Zr Zr Zr O O O Zr O O O O O", "tags": "011001110001000011001101111100011001001110000010100101100001111000110011111211222221112122211112112122211122112122221122112121221122211222111212111111111111", "positions_angstrom": [[9.02, 7.674, 5.9], [8.383, 0.085, 11.634], [3.497, 7.465, 10.669], [6.569, 7.898, 8.51], [5.704, 0.952, 7.551], [0.086, 8.642, 14.507], [5.878, 7.962, 11.726], [1.155, 2.325, 11.759], [7.184, 9.766, 5.962], [5.627, 4.313, 5.334], [6.888, 3.154, 7.218], [1.658, 4.247, 9.815], [9.786, 10.264, 5.859], [10.114, 6.482, 6.238], [3.222, 9.884, 6.18], [6.782, 3.162, 5.59], [9.469, 9.423, 12.218], [0.178, 0.707, 13.655], [4.653, 4.762, 6.599], [9.652, 3.538, 5.874], [5.563, 5.934, 10.127], [1.98, 9.412, 9.641], [3.261, 10.345, 7.732], [5.666, 2.58, 9.648], [4.853, 6.764, 11.322], [2.196, 7.756, 9.674], [2.442, 1.677, 9.622], [6.456, 9.954, 14.127], [9.175, 4.836, 8.496], [6.327, 1.685, 5.1], [5.993, 0.391, 6.028], [8.34, 7.709, 10.425], [0.3, 9.609, 13.269], [0.166, 2.249, 5.733], [3.303, 5.57, 6.175], [0.99, 5.069, 12.178], [5.41, 5.811, 7.565], [2.508, 6.942, 6.592], [9.092, 1.541, 11.772], [4.942, 2.438, 11.116], [7.853, 8.732, 9.27], [2.224, 7.022, 8.184], [3.272, 8.268, 6.1], [9.987, 6.098, 7.83], [8.67, 9.215, 6.39], [1.891, 0.118, 5.559], [8.023, 5.989, 13.015], [4.352, 3.371, 7.436], [10.196, 3.247, 13.739], [10.084, 5.055, 5.428], [0.534, 0.724, 6.262], [9.76, 4.757, 10.028], [1.067, 7.062, 5.88], [3.576, 3.324, 11.183], [4.782, 5.831, 12.643], [8.748, 9.251, 8.012], [8.274, 3.358, 5.018], [9.363, 3.619, 7.458], [5.638, 2.512, 8.025], [7.165, 10.328, 12.665], [10.373, 1.975, 12.703], [3.156, 1.038, 14.221], [0.686, 5.322, 10.612], [4.597, 10.316, 5.46], [0.81, 0.624, 7.892], [6.348, 6.304, 8.765], [2.148, 2.936, 10.593], [3.032, 0.574, 15.744], [2.168, 0.381, 8.781], [7.698, 5.417, 8.76], [4.915, 9.535, 13.796], [0.968, 6.902, 10.333], [8.746, 10.3, 17.797], [0.091, 5.853, 14.643], [5.346, 8.894, 16.441], [1.788, 0.787, 21.549], [0.047, 2.375, 16.817], [0.059, 3.61, 18.384], [3.537, 7.186, 21.981], [3.537, 9.993, 21.921], [7.036, 9.995, 21.929], [7.039, 1.936, 21.979], [3.538, 4.744, 21.926], [6.978, 0.932, 17.827], [7.014, 3.608, 18.203], [1.676, 1.185, 16.44], [8.778, 4.79, 19.973], [1.74, 9.442, 12.567], [8.786, 7.512, 20.165], [8.787, 0.79, 21.551], [5.286, 10.038, 19.968], [4.487, 0.889, 11.362], [3.586, 6.225, 18.112], [5.23, 4.278, 13.838], [0.267, 8.774, 18.085], [1.788, 6.038, 21.553], [10.405, 6.073, 17.784], [2.602, 9.48, 16.025], [8.777, 10.039, 19.967], [6.553, 0.733, 15.089], [7.036, 4.746, 21.935], [5.287, 4.79, 19.972], [5.289, 0.789, 21.553], [5.415, 3.659, 16.066], [5.196, 4.844, 17.722], [0.009, 0.858, 18.27], [3.537, 1.934, 21.979], [0.038, 3.375, 20.453], [8.777, 4.832, 14.424], [1.826, 5.055, 17.793], [1.785, 4.786, 19.971], [6.969, 6.179, 18.008], [3.54, 8.624, 20.45], [1.788, 2.26, 20.162], [5.288, 7.511, 20.168], [1.785, 10.035, 19.966], [1.629, 10.125, 17.919], [6.98, 7.648, 16.56], [0.035, 9.994, 21.919], [0.038, 7.186, 21.979], [3.47, 3.753, 18.296], [7.024, 8.897, 18.333], [0.038, 8.623, 20.449], [1.32, 3.918, 16.116], [7.038, 3.38, 20.456], [5.386, 10.244, 17.905], [7.039, 7.188, 21.982], [3.538, 3.375, 20.453], [8.908, 3.715, 16.318], [8.651, 5.04, 17.882], [0.039, 1.935, 21.978], [8.786, 6.04, 21.556], [5.29, 2.262, 20.167], [7.213, 3.62, 14.402], [3.67, 7.641, 16.695], [5.289, 6.039, 21.557], [8.788, 2.263, 20.165], [0.036, 4.744, 21.924], [3.315, 4.079, 14.139], [1.431, 4.49, 14.057], [5.206, 6.373, 16.11], [1.788, 7.509, 20.164], [5.728, 3.009, 12.39], [7.037, 8.629, 20.453], [10.377, 7.379, 16.095], [7.724, 7.775, 12.37], [7.091, 2.404, 16.204], [8.448, 6.231, 15.924], [8.968, 1.208, 16.302], [3.496, 9.011, 18.346], [3.539, 10.321, 12.706], [7.818, 10.166, 10.174], [1.902, 6.745, 16.306], [7.196, 8.504, 14.416], [8.77, 8.709, 16.569], [4.166, 0.928, 16.844]]}, "structure_after_r2SCAN": {"cell_angstrom": [10.5, 10.5, 27.0], "elements": "O Si O O O O O O O O O O O Si Si Si O O Si Si O O O O Si Si O Si Si O Si O Si O O O O Si O Si Si O O O Si O O O O O Si O O O O O O O Si O Si O Si O O Si Si Si Si O O O Hf O O Hf Hf O O O O O O O O O O O O Hf O O O Hf O Hf O O O O O O Hf O Hf O O Hf Hf Hf O O Hf O O O Hf Hf O O O O Hf O Hf Hf O Hf O Hf O Hf O O Hf Hf O O O Hf O O O Hf Zr Zr Zr O O O Zr O O O O O", "tags": "011001110001000011001101111100011001001110000010100101100001111000110011111211222221112122211112112122211122112122221122112121221122211222111212111111111111", "positions_angstrom": [[9.02, 7.674, 5.9], [8.151, 0.134, 11.561], [3.507, 7.67, 10.66], [6.569, 7.898, 8.51], [5.704, 0.952, 7.551], [-0.083, 8.753, 14.353], [5.966, 7.977, 11.515], [0.971, 2.341, 11.357], [7.184, 9.766, 5.962], [5.627, 4.313, 5.334], [6.888, 3.154, 7.218], [1.672, 4.344, 9.578], [9.786, 10.264, 5.859], [10.114, 6.482, 6.238], [3.222, 9.884, 6.18], [6.782, 3.162, 5.59], [9.219, 9.464, 12.145], [0.08, 0.792, 13.361], [4.653, 4.762, 6.599], [9.652, 3.538, 5.874], [5.476, 5.941, 10.079], [1.998, 9.473, 9.682], [3.261, 10.345, 7.732], [5.657, 2.592, 9.629], [4.834, 6.833, 11.26], [2.185, 7.802, 9.642], [2.492, 1.748, 9.45], [6.219, 9.826, 13.88], [9.175, 4.836, 8.496], [6.327, 1.685, 5.1], [5.993, 0.391, 6.028], [8.447, 7.67, 10.307], [0.115, 9.674, 13.076], [0.166, 2.249, 5.733], [3.303, 5.57, 6.175], [1.153, 5.06, 11.994], [5.41, 5.811, 7.565], [2.508, 6.942, 6.592], [8.932, 1.557, 11.533], [4.832, 2.453, 11.038], [7.837, 8.714, 9.237], [2.224, 7.022, 8.184], [3.272, 8.268, 6.1], [9.987, 6.098, 7.83], [8.67, 9.215, 6.39], [1.891, 0.118, 5.559], [7.637, 5.758, 12.742], [4.352, 3.371, 7.436], [10.078, 3.326, 13.35], [10.084, 5.055, 5.428], [0.534, 0.724, 6.262], [9.778, 4.763, 10.017], [1.067, 7.062, 5.88], [3.484, 3.363, 11.064], [4.601, 5.991, 12.591], [8.748, 9.251, 8.012], [8.274, 3.358, 5.018], [9.363, 3.619, 7.458], [5.638, 2.512, 8.025], [6.959, 10.601, 12.64], [10.259, 2.036, 12.369], [3.036, 0.775, 13.73], [0.733, 5.355, 10.483], [4.597, 10.316, 5.46], [0.81, 0.624, 7.892], [6.348, 6.304, 8.765], [2.099, 3.007, 10.379], [2.8, 0.305, 15.22], [2.168, 0.381, 8.781], [7.698, 5.417, 8.76], [4.743, 9.327, 13.42], [0.962, 6.96, 10.292], [8.506, 10.147, 17.362], [-0.282, 5.95, 14.093], [5.13, 8.57, 15.993], [1.612, 0.557, 21.063], [-0.148, 2.117, 16.322], [-0.076, 3.363, 17.914], [3.361, 6.956, 21.495], [3.361, 9.763, 21.436], [6.86, 9.765, 21.443], [6.863, 1.706, 21.494], [3.362, 4.513, 21.441], [6.786, 0.76, 17.567], [6.882, 3.413, 17.75], [1.396, 0.868, 15.85], [8.602, 4.56, 19.487], [1.478, 9.366, 12.3], [8.61, 7.281, 19.68], [8.611, 0.559, 21.066], [5.11, 9.808, 19.482], [4.369, 0.892, 11.215], [3.345, 6.008, 17.554], [5.096, 4.358, 13.728], [0.258, 8.478, 17.546], [1.612, 5.808, 21.068], [10.324, 5.859, 17.289], [2.446, 9.183, 15.499], [8.601, 9.808, 19.482], [6.152, 0.381, 15.099], [6.86, 4.516, 21.449], [5.111, 4.56, 19.486], [5.113, 0.558, 21.067], [5.151, 3.372, 15.779], [5.007, 4.642, 17.301], [-0.178, 0.604, 17.772], [3.361, 1.704, 21.493], [-0.138, 3.144, 19.968], [8.619, 4.635, 14.036], [1.654, 4.751, 17.34], [1.609, 4.555, 19.485], [6.769, 5.962, 17.597], [3.364, 8.393, 19.965], [1.612, 2.029, 19.676], [5.112, 7.281, 19.682], [1.609, 9.804, 19.48], [1.518, 9.913, 17.424], [6.804, 7.42, 16.159], [-0.141, 9.763, 21.433], [-0.138, 6.956, 21.493], [3.285, 3.514, 17.849], [6.801, 8.695, 17.858], [-0.138, 8.393, 19.964], [1.116, 3.669, 15.68], [6.862, 3.149, 19.97], [5.192, 10.042, 17.371], [6.863, 6.957, 21.496], [3.362, 3.144, 19.967], [8.795, 3.521, 15.925], [8.518, 4.856, 17.425], [-0.137, 1.704, 21.492], [8.61, 5.81, 21.071], [5.114, 2.031, 19.682], [7.017, 3.486, 14.226], [3.472, 7.388, 16.116], [5.113, 5.809, 21.072], [8.612, 2.033, 19.68], [-0.14, 4.514, 21.439], [3.212, 4.022, 13.916], [1.411, 4.729, 13.949], [5.067, 6.05, 15.565], [1.612, 7.278, 19.678], [5.604, 3.079, 12.276], [6.861, 8.398, 19.968], [10.167, 7.252, 15.678], [7.754, 7.602, 12.19], [6.896, 2.247, 15.899], [8.276, 6.032, 15.582], [8.706, 1.006, 15.844], [3.322, 8.727, 17.847], [3.393, 10.01, 12.201], [7.593, 10.097, 10.14], [1.841, 6.264, 15.442], [7.07, 8.421, 14.087], [8.583, 8.476, 16.24], [3.756, 0.63, 16.5]]}, "run_times": ["melt and quench of 2 cells with the learned potential PET-MAD, 64 runs (156 atoms): 1,876 to 5,556 s each on 4 vCPUs (AMD EPYC, Intel Xeon).", "r²SCAN relaxation, 128 runs (156 atoms): 100 to 693 s each on 16 vCPUs (AMD EPYC, Intel Xeon).", "HSE06 single point, 4 runs (156 atoms): 367 to 879 s each on 16 vCPUs (AMD EPYC, Intel Xeon)."]}